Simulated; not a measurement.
{"formula": "Ca2Si2O5(OH)2·H2O", "space_group": "Fdd2", "property": "large polarons", "method": {"name": "r²SCAN, by Fröhlich's model and Feynman's solution of it, from the band masses, the Born charges and the vibrations at Γ", "program": "dft", "known_error": "In our tests on six simple semiconductors and halides, the electrons' coupling lay within 20% of the value that follows from measurements in five (listed by Devreese, arXiv:cond-mat/0004497) and was half of it in CuCl (whose measured phonon we took from memory), and holes, edges of d or f bands and compounds of Pb, Bi or Po weren't tested."}, "notes": ["Masses are in electron masses, at the polar phonons' energy from each band edge, and α is the Fröhlich coupling. The model leaves out short-range forces, which can trap a carrier whatever its α.", "The remaining notes are on the crystal's structure and ground state.", "The gap in r²SCAN is typically 20 to 30% too narrow, by our tests."], "caution": "Some of these results are doubtful; see the notes after them.", "structure": {"cell": {"a": 11.066, "b": 19.787, "c": 5.991}, "sites": [["Ca", "16b", 0.0895, 0.1743, 0], ["H", "16b", -0.0021, 0.1826, 0.4824], ["H", "16b", 0.047, 0.0294, 0.075], ["Si", "16b", 0.09, 0.0662, 0.4975], ["O", "8a", 0, 0, 0.4988], ["O", "8a", 0, 0, 0.9733], ["O", "16b", 0.0331, 0.124, 0.653], ["O", "16b", 0.0334, 0.2859, 0.8621], ["O", "16b", 0.1217, 0.0877, 0.2476]], "relaxed_in": "r²SCAN", "starting_structure": "a measured one from the Crystallography Open Database"}, "values": {"electron_frohlich_coupling": 2.49, "electron_polaron_binding_meV": 176, "electron_polaron_mass_m_e": 0.78, "hole_frohlich_coupling": 8.0, "hole_polaron_binding_meV": null, "hole_polaron_mass_m_e": null, "mean_longitudinal_polar_phonon_meV": 68}, "ground_state": {"method": "r²SCAN", "program": "dft", "energy_above_hull_meV_per_atom": 0, "magnetic_order": "none"}, "notes_on_the_results": {"notes": ["ε∞ is 2.68 and ε₀ is 7.52, and 1/ε∞ − 1/ε₀, as a mean over directions, is 0.240. The longitudinal polar modes that screen most lie between 30 and 151 meV. One mean stands for them only roughly.", "Electrons, at Γ: the conductivity mass is 0.47, and α uses ⟨√m⟩² = 0.47. Summed over the polar modes, α is 2.49, and with a mean phonon of 68 meV the length √(ħ/2mω) is 10.9 Å. The polaron is bound by 176 meV, and its mass is 0.78.", "Holes, at Γ: the conductivity mass is 4.7, and α uses ⟨√m⟩² = 4.9. Summed over the polar modes, α is 8.00, and with a mean phonon of 68 meV the length √(ħ/2mω) is 3.4 Å. The polaron is bound by 664 meV, and its mass is 170. The polaron's binding and mass count as no value, since so strongly coupled a carrier may well trap itself and hop, which a large polaron's model doesn't describe."]}, "run_times": {"this_property": ["r²SCAN DFPT Γ-point phonons, permittivity and Born charges with their ground state (32 atoms, 32 k-points, further k-points of its own for the field's response): 67 s on 16 vCPUs (AMD EPYC).", "r²SCAN single point with band energies (32 atoms, 32 k-points, bands at 56 k-points): 25 s on 16 vCPUs (AMD EPYC).", "Together these used 25 vCPU-minutes."]}}